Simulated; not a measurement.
{"formula": "Zn3Se2S", "space_group": "Cc", "property": "band gap under pressure", "method": {"name": "r²SCAN, from cells of slightly less and more volume with the shape and atoms relaxed, at 0 K", "program": "dft", "known_error": "In our tests of r²SCAN on nine mostly stiff crystals without moments, the gap's dE/d ln V was on average 1.0 eV from the measured one and its dE/dP 7 meV per GPa, though a soft crystal's error per GPa can be many times that."}, "notes": ["The remaining notes are on the crystal's structure and ground state.", "The gap in r²SCAN is typically 20 to 30% too narrow, by our tests."], "structure": {"cell": {"a": 6.825, "b": 11.823, "c": 6.822, "beta": 109.44}, "sites": [["Zn", "4a", 0, 0.0775, 0], ["Zn", "4a", 0.0034, 0.2432, 0.513], ["Zn", "4a", 0.0186, 0.4165, 0.0135], ["Se", "4a", 0.3817, 0.084, 0.1335], ["Se", "4a", 0.3826, 0.2521, 0.6334], ["S", "4a", 0.3823, 0.4187, 0.1342]], "relaxed_in": "r²SCAN", "starting_structure": "a calculated one from the Alexandria database"}, "values": {"gap_slope_with_pressure_meV_per_GPa": 63.9, "gap_slope_with_log_volume_eV": -4.43, "least_direct_gap_slope_with_log_volume_eV": -4.43, "hydrostatic_bulk_modulus_GPa": 69.3}, "ground_state": {"method": "r²SCAN", "program": "dft", "energy_above_hull_meV_per_atom": 5, "band_gap_eV": 2.1, "magnetic_order": "none"}, "notes_on_the_results": {"notes": ["With 2% less and more volume (steps of 0.02 in ln V), and the shape and atoms relaxed, the pressure changes by +1.45 and −1.33 GPa, which is a bulk modulus of 69.3 GPa. Each 1% of volume changes a by 0.33%, b by 0.34% and c by 0.33%, and the angles too.", "The r²SCAN gap changes by +89 meV when squeezed and by −88 meV when stretched, so dE/d ln V is −4.43 eV and dE/dP is 63.9 meV per GPa.", "The gap stays direct, so the least direct gap has nearly the same slope."]}, "run_times": {"this_property": ["r²SCAN relaxation in a fixed cell, 7 runs (12 atoms, 180 k-points): from 15 s (1 step) to 36 s (4 steps) on 16 vCPUs (AMD EPYC), summing to 3.1 min.", "r²SCAN single point with band energies, 3 runs (12 atoms, 36 k-points, bands at 44 k-points): 23 to 27 s each on 4 vCPUs (AMD EPYC), summing to 73 s.", "Together these used 54 vCPU-minutes."]}}